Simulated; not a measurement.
{"formula": "HfNb5C4", "space_group": "C2/m", "property": "electric field gradients and quadrupole couplings", "method": {"name": "r²SCAN", "program": "dft", "known_error": "In our tests on 74 crystals, 83 quadrupole couplings of various elements lay typically 10% from the measured ones, and within 25% four times in five, though small ones can be far off."}, "notes": ["The gradients are for atoms at rest. Vzz is the tensor's principal value of largest size. A coupling is the size of eQVzz/h, for the isotope's tabulated quadrupole moment Q (Stone, IAEA, INDC(NDS)-0833, 2021). A site's number counts its element's sites in the structure's order.", "Spin–orbit coupling is left out, which can move the gradients at and beside Hf. In our tests it moved some heavy elements' by next to nothing, and Bi's in Bi₂Se₃ by over half."], "caution": "Some of these results are doubtful; see the notes after them.", "values": {"sites": {"Hf": {"Vzz_1e21_V_per_m2": -0.97, "asymmetry": 0.68, "isotope": "177Hf", "quadrupole_coupling_size_MHz": 79.3, "highest_NQR_line_MHz": 16.1}, "Nb1": {"Vzz_1e21_V_per_m2": 11.1, "asymmetry": 0.11, "Vzz_axis": "at 88° to its shortest bond (to C)", "isotope": "93Nb", "quadrupole_coupling_size_MHz": 85.9, "highest_NQR_line_MHz": 14.3}, "Nb2": {"Vzz_1e21_V_per_m2": 3.3, "asymmetry": 0.65, "Vzz_axis": "at 67° to its shortest bond (to C)", "isotope": "93Nb", "quadrupole_coupling_size_MHz": 25.5, "highest_NQR_line_MHz": 4.11}, "Nb3": {"Vzz_1e21_V_per_m2": -4.8, "asymmetry": 0.2, "Vzz_axis": "towards a neighbouring C", "isotope": "93Nb", "quadrupole_coupling_size_MHz": 37.2, "highest_NQR_line_MHz": 6.17}, "C1": {"Vzz_1e21_V_per_m2": 0.36, "asymmetry": 0.18}, "C2": {"Vzz_1e21_V_per_m2": 0.24, "asymmetry": 0.73}}}, "structure": {"cell": {"a": 13.793, "b": 3.156, "c": 6.337, "beta": 104.3}, "sites": [["Hf", "2a", 0, 0, 0], ["Nb", "2c", 0, 0, 0.5], ["Nb", "4i", 0.332, 0, 0.6741], ["Nb", "4i", 0.3348, 0, 0.1543], ["C", "4i", 0.1693, 0, 0.088], ["C", "4i", 0.4956, 0, 0.7403]], "relaxed_in": "r²SCAN", "starting_structure": "a calculated one from the Alexandria database"}, "ground_state": {"method": "r²SCAN", "program": "dft", "energy_above_hull_meV_per_atom": 70, "magnetic_order": "none"}, "notes_on_the_results": {"notes": ["By Löwdin's projections, Nb1's d orbitals hold 4.05 electrons, and dxy + dx²−y² − (dxz + dyz)/2 − dz² is −0.31, with z along the axis of Vzz; Nb2's d orbitals hold 4.03 electrons, and dxy + dx²−y² − (dxz + dyz)/2 − dz² is +0.08, with z along the axis of Vzz; Nb3's d orbitals hold 4.03 electrons, and dxy + dx²−y² − (dxz + dyz)/2 − dz² is +0.05, with z along the axis of Vzz. These counts move charge from anions to cations, so they compare only between sites with like neighbours, and to about 0.03 electron. A positive imbalance makes Vzz more positive, but uneven p orbitals, which aren't counted, often outweigh it.", "At Hf, C1 and C2, a coarser mesh of k-points may change the gradient by up to a quarter, or by 0.04 × 10²¹ V/m² where it is small."]}, "run_times": {"this_property": ["r²SCAN single point with electric field gradients, 2 runs (10 atoms): 23 s (1,440 k-points) and 33 s (3,159 k-points) on 16 vCPUs (AMD EPYC).", "r²SCAN single point (10 atoms, 756 k-points): 16 s on 16 vCPUs (AMD EPYC).", "Together these used 19 vCPU-minutes."]}}